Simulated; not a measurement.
{"formula": "NaCoMnCl6", "space_group": "C2/c", "property": "magnetic ground state among collinear orders", "method": {"name": "r²SCAN+U (U = 2.3 eV on Co and 1.7 eV on Mn)", "program": "dft", "known_error": "On oxides and halides with a U in our tests, it told rightly whether a magnet has a net moment or is an antiferromagnet in 158 of 184, missed measured ordered moments by 0.3 μB on average, and gave an order to 10 of 11 that really have none. Its competing phases and elements may have used any of our builds. Put on one zero, their energies agreed within 0.13 meV per atom in nine of ten, but about one magnetic run in fifty ended in another state."}, "notes": ["The moments are spins alone, and a site's is that within a sphere whose radius is about 0.4 of its atom's shortest bond.", "A label such as Cl3 counts that element's sites, in the structure's order.", "In our tests on five chlorides and bromides, the gap in r²SCAN with a U was up to 1.5 eV too narrow."], "caution": "Some of these results are doubtful; see the notes after them.", "values": {"magnetic_order": "ferrimagnetic", "kind_of_order_is_decided_in_this_method": false, "net_moment_μB_per_formula_unit": 4.0, "magnetisation_T": 0.22, "site_moments_μB": {"Co": [2.66, -2.66], "Mn": 3.81, "Cl3": [0.08, 0.0], "Cl2": [-0.01, -0.07], "Cl1": [-0.02, -0.08]}, "list_of_orders_from_another_structure_or_filling": [{"order": "parallel spins", "energy_meV_per_magnetic_atom": 0}, {"order": "spins opposed in none of the Co–Mn pairs at 3.62 Å, half at 6.11 Å and half of the Co–Co pairs at 7.10 Å", "energy_meV_per_magnetic_atom": 0.8}, {"order": "spins opposed in none of the Co–Mn pairs at 3.62 Å, all at 6.11 Å and all of the Co–Co pairs at 7.10 Å", "energy_meV_per_magnetic_atom": 1.6}, {"order": "the ground state's order (spins opposed in half of the Co–Mn pairs at 3.62 Å, half at 6.11 Å and all of the Co–Co pairs at 7.10 Å)", "energy_meV_per_magnetic_atom": 1.8}, {"order": "Co opposed to Mn (spins opposed in all of the Co–Mn pairs at 3.62 Å, all at 6.11 Å and none of the Co–Co pairs at 7.10 Å)", "energy_meV_per_magnetic_atom": 3.5}]}, "structure": {"cell": {"a": 6.445, "b": 10.575, "c": 12.248, "beta": 91.97}, "sites": [["Na", "4a", 0, 0, 0], ["Co", "4e", 0, 0.3188, 0.25], ["Mn", "4e", 0, 0.6614, 0.25], ["Cl", "8f", 0.1352, 0.4998, 0.8607], ["Cl", "8f", 0.1731, 0.1869, 0.8564], ["Cl", "8f", 0.1758, 0.1732, 0.3672]], "relaxed_in": "r²SCAN+U (U = 2.3 eV on Co and 1.7 eV on Mn)", "starting_structure": "a calculated one from the Alexandria database"}, "ground_state": {"method": "r²SCAN+U", "program": "dft", "energy_above_hull_meV_per_atom": 12}, "notes_on_the_results": {"notes": ["By their coarse meshes of k-points, the list's energies can be several meV off.", "The runs in the list of orders had another structure, spin state or filling of the orbitals than the ground state, so their energies don't measure the coupling of its spins.", "The crystal's relaxation began in space group P-31c with 18 atoms in the primitive cell, and didn't keep that symmetry.", "The magnetic order is undecided, since the lowest states are too close to rank with confidence. One of them has a net moment of 7.0 μB per formula unit, and the values are for another. Spins are opposed in half of the Co–Mn pairs at 3.63 Å.", "This is the lowest state found from 18 collinear starts. The list's distances and energies, per Co or Mn atom, are from rougher runs with fewer k-points, on the structure to which parallel spins first relaxed. With the two compared states relaxed and with the full k-points, this state lies 0.5 meV per Co or Mn atom below parallel spins. The list leaves out further states, from +3.5 up.", "Parallel spins gain 78 meV per Co or Mn atom on leaving the crystal's symmetry, under which the electrons share a degenerate level's orbitals equally. That comes from filling some of those orbitals rather than others, together with the distortion, and mostly from the filling if the atoms hardly move. The comparison of the orders allows for it.", "The electrons with a U may settle in several states, and this is the lowest that a search found in this cell. A run that starts from free atoms' orbitals, with high parallel spins, ends instead in another insulating state. That lies 39 meV per atom above the lowest state that a search of the orbitals finds, with both on a starting guess that a learned potential had relaxed and DFT hadn't."]}}